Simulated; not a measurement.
{"formula": "Ni2GaO2(BO3)", "space_group": "Pbam", "property": "magnetic ordering temperature, exchange couplings and magnons", "method": {"name": "r²SCAN+U (U = 2.4 eV on Ni) fit to collinear orders' energies, with a classical Monte Carlo", "program": "The DFT code and UppASD 6.0.2", "known_error": "On oxides and fluorides with a U it was mostly too low, and came within a quarter of the measured ordering temperature for 7 of 9 in our first test but only 1 of 11 in a second, where it gave 0.1 to 2 times the measured one, and it was far too high for a ferromagnetic iodide."}, "notes": ["These values belong to the calculated collinear order, which may well not be the real one, and another order would have others.", "The couplings are from the energies of collinear orders, with the relaxed crystal held. 39 runs were made, in cells of up to 108 atoms. The k-meshes have 36 to 96 points.", "The Curie–Weiss temperature is much rougher than an ordering temperature, and can have the wrong sign where couplings compete.", "A coupling's neighbours are the number of such pairs that an atom of its first site has, on average.", "With the same couplings, quantum spins S would have mean-field and Curie–Weiss temperatures (S + 1)/S times as large as these classical ones.", "With a U the couplings and magnons may still be too strong. Classical spins order too low, which can hide that in the temperature.", "An element's sites are numbered as they come in the structure.", "The remaining notes are on the crystal's structure and ground state.", "In our tests on oxides of divalent Mn or Ni, the gap in r²SCAN with a U was mostly too narrow, by up to 1.8 eV.", "r²SCAN+U can choose the wrong magnetic order, or give one to a crystal that really has none."], "structure": {"cell": {"a": 9.255, "b": 12.168, "c": 2.964}, "sites": [["Ni", "2a", 0, 0, 0], ["Ni", "2d", 0, 0.5, 0.5], ["Ni", "4g", 0.0012, 0.2816, 0], ["Ga", "4h", 0.2385, 0.8841, 0.5], ["B", "4h", 0.2288, 0.1389, 0.5], ["O", "4g", 0.11, 0.8567, 0], ["O", "4g", 0.1205, 0.4215, 0], ["O", "4h", 0.1231, 0.6403, 0.5], ["O", "4h", 0.1523, 0.0411, 0.5], ["O", "4h", 0.1543, 0.2376, 0.5]], "relaxed_in": "r²SCAN+U (U = 2.4 eV on Ni)", "starting_structure": "a measured one from the Crystallography Open Database"}, "values": {"neel_temperature_K": 27, "mean_field_temperature_K": 45, "curie_weiss_temperature_K": 0.022, "model_keeps_the_order": null, "magnon_bandwidth_meV": null, "mean_spins_with_what_they_induce_μB": {"Ni1": 2.0, "Ni2": 2.0, "Ni3": 2.0}, "chief_couplings": [{"pair": "Ni1–Ni1", "distance_Å": 2.96, "neighbours": 2, "spins": "parallel", "J_meV": 1.68}, {"pair": "Ni1–Ni1", "distance_Å": 5.93, "neighbours": 2, "spins": "parallel", "J_meV": -0.26}, {"pair": "Ni2–Ni2", "distance_Å": 2.96, "neighbours": 2, "spins": "parallel", "J_meV": 1.67}, {"pair": "Ni2–Ni2", "distance_Å": 5.93, "neighbours": 2, "spins": "parallel", "J_meV": -1.28}, {"pair": "Ni3–Ni3", "distance_Å": 2.96, "neighbours": 2, "spins": "parallel", "J_meV": 1.54}, {"pair": "Ni3–Ni3", "distance_Å": 4.69, "neighbours": 2, "spins": "opposed", "J_meV": -0.77}, {"pair": "Ni3–Ni3", "distance_Å": 5.55, "neighbours": 4, "spins": "opposed", "J_meV": -0.08}, {"pair": "Ni3–Ni3", "distance_Å": 5.93, "neighbours": 2, "spins": "parallel", "J_meV": -0.26}, {"pair": "Ni3–Ni3", "distance_Å": 6.09, "neighbours": 2, "spins": "parallel", "J_meV": -0.22}, {"pair": "Ni2–Ni3", "distance_Å": 3.04, "neighbours": 4, "spins": "parallel", "J_meV": 2.25}, {"pair": "Ni2–Ni3", "distance_Å": 5.18, "neighbours": 4, "spins": "parallel", "J_meV": 0.1}, {"pair": "Ni2–Ni3", "distance_Å": 5.94, "neighbours": 4, "spins": "opposed", "J_meV": -0.61}, {"pair": "Ni2–Ni3", "distance_Å": 5.95, "neighbours": 4, "spins": "opposed", "J_meV": -0.14}, {"pair": "Ni1–Ni3", "distance_Å": 3.43, "neighbours": 2, "spins": "parallel", "J_meV": -0.92}, {"pair": "Ni1–Ni3", "distance_Å": 4.53, "neighbours": 4, "spins": "parallel", "J_meV": -0.12}, {"pair": "Ni1–Ni3", "distance_Å": 5.33, "neighbours": 2, "spins": "opposed", "J_meV": -0.02}, {"pair": "Ni1–Ni3", "distance_Å": 5.35, "neighbours": 2, "spins": "opposed", "J_meV": -2.91}, {"pair": "Ni1–Ni3", "distance_Å": 6.1, "neighbours": 4, "spins": "opposed", "J_meV": -0.38}, {"pair": "Ni1–Ni3", "distance_Å": 6.11, "neighbours": 4, "spins": "opposed", "J_meV": 0.17}, {"pair": "Ni1–Ni2", "distance_Å": 4.86, "neighbours": 4, "spins": "opposed", "J_meV": 0.19}, {"pair": "Ni1–Ni2", "distance_Å": 6.26, "neighbours": 4, "spins": "parallel", "J_meV": -0.06}]}, "ground_state": {"method": "r²SCAN+U", "program": "dft", "energy_above_hull_meV_per_atom": 0, "magnetic_order": "antiferromagnetic"}, "notes_on_the_results": {"notes": ["They are fitted to E = −Σ J e·e over pairs of unit vectors, so a positive J favours parallel spins. There are 28 couplings, out to 7.5 Å, which take in those of longer bonds. Of the couplings, 7 are too small to tell from none, and taken as none. The fit misses the energies by 0.01 meV per spin, where those energies span 9.6 meV per spin.", "All of one atom's couplings add up to: Ni1 +6.19, Ni2 +12.2, Ni3 +12.3 meV. In such a sum each counts as positive where it favours this order. In the model, parallel spins lie 5.4 meV per spin above this order, with the structure held.", "Cooled in UppASD, the model ends in a spiral or canted state, 0.01 meV per spin below this order. That gain is 0.1% of the cooled state's energy. In that state the Ni1–Ni3 pairs at 3.43 Å that are parallel in this order have a mean cosine of +0.72, and the Ni1–Ni3 pairs at 5.35 Å that are opposed in this order have a mean cosine of −0.95. The gain is under twice what the fit misses its own energies by, so it doesn't show which state is really lower.", "In a classical Monte Carlo (UppASD) the cooled state orders at 27 K, against 45 K in mean field. That state isn't the collinear order that was calculated, but is nearly level with it and has no net moment either, so its temperatures are taken for the crystal's."]}, "run_times": {"this_property": ["r²SCAN+U single point, 20 runs (spin-polarised): from 72 s (36 atoms, 96 k-points) to 9.6 min (72 atoms, 48 k-points) on 4 vCPUs (Intel Xeon), summing to 83 min.", "r²SCAN+U single point, 19 runs (spin-polarised): from 93 s (72 atoms, 48 k-points) to 23 min (108 atoms, 40 k-points) on 16 vCPUs (Intel Xeon), summing to 2.7 h.", "UppASD, classical Heisenberg Monte Carlo temperature scan with the model's ground state (8 spins and 116 couplings per cell, supercells of some thousands of spins): 27 s on 16 vCPUs (Intel Xeon).", "Together these used 49 vCPU-hours."]}}